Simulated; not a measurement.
{"formula": "RbEuBi", "space_group": "P4/nmm", "property": "orbital make-up of the electronic states", "method": {"name": "r²SCAN+rVV10, with Löwdin's projections of the states", "program": "our DFT code", "known_error": "In our tests on 61 crystals, our DFT code and VASP agreed within 0.05 eV on a centre and 1 point on a share nine times in ten, but another choice of orbitals often changes a share by 10 to 60% of itself, and typically moves a centre by 0.1 eV, or by 0.3 for an early metal's d and 0.7 for a metal's p."}, "notes": ["Our DFT code projects the states on free atoms' orbitals, made orthogonal by Löwdin's method, and our own script averages over energy, so counts and shares are approximate.", "A shell's centre is the mean energy of the middle 80% of its filled states, over all its element's atoms, and its marks are the means around their 10% and 90% points. Its count includes its share of the bonds, so a formally empty shell has one too.", "Energies are from the valence-band top, and states are counted down to −12 eV, or −17 for Rb 4p, Eu 5d, Bi 6s and Bi 6p. A shell may have gaps between its marks, so its centre is a mean and needn't be a level. Weight in a distant band can pull a mark far out, and the centre too.", "The shares of the highest filled and the lowest empty state are means over any states that are degenerate with them. Those within 0.3 eV can differ, since a flatter band nearby can outweigh that state.", "The rest of the states lies in shells that aren't named, such as most elements' outer s, or in no orbital, as between the atoms. At the lowest empty state it is so large that the named shells are a poor description. Most metals' empty p shells aren't projected on, so their neighbours' counts and shares take in part of that weight.", "The d shell of Eu is wide enough to take in part of the neighbours' states, so its weight in the filled states can be too high.", "These states are calculated without spin–orbit coupling, which would split Bi 6p, Eu 4f and Rb 4p, and could mix or swap the make-up of the band edges.", "The remaining notes are on the crystal's structure and ground state.", "r²SCAN can make the volume of a compound of divalent Eu 5% too small.", "r²SCAN puts europium's filled 4f states too high, so the real gap may be much wider than r²SCAN's.", "The ground state's two gaps alone don't show whether spin–orbit coupling has inverted the bands.", "With spin–orbit coupling a gap in r²SCAN+rVV10 is usually too narrow, unless the bands are inverted, so it needn't be nearer the real one than the gap without.", "r²SCAN+rVV10 can choose the wrong magnetic order, or give one to a crystal that really has none."], "caution": "The crystal's structure or ground state is in some doubt; see the notes after the results.", "values": {"filled_shells": {"Rb 4p": {"electrons_per_atom": 6.0, "centre_eV": -12.82, "lower_mark_eV": -12.9, "upper_mark_eV": -12.7}, "Eu 5d": {"electrons_per_atom": 1.3, "centre_eV": null, "lower_mark_eV": null, "upper_mark_eV": -1.1}, "Eu 4f": {"electrons_per_atom": 6.9, "centre_eV": -0.08, "lower_mark_eV": -0.2, "upper_mark_eV": 0.0}, "Bi 6s": {"electrons_per_atom": 1.6, "centre_eV": -10.19, "lower_mark_eV": -10.3, "upper_mark_eV": -10.1}, "Bi 6p": {"electrons_per_atom": 4.1, "centre_eV": -1.61, "lower_mark_eV": -2.5, "upper_mark_eV": -1.2}}, "shares_within_0.3_eV_of_the_valence_band_top_percent": {"Eu 4f": 98, "Bi 6p": 1, "Eu 5d": 1, "the rest": 1}, "shares_within_0.3_eV_of_the_conduction_band_bottom_percent": {"Eu 5d": 66, "Eu 4f": 4, "Bi 6s": 3, "Bi 6p": 2, "the rest": 25}, "shares_of_the_highest_filled_state_percent": {"Eu 4f": 96, "Bi 6p": 3, "Eu 5d": 1}, "shares_of_the_lowest_empty_state_percent": {"Bi 6s": 24, "Eu 4f": 1, "the rest": 75}, "other_spins_edge_below_the_valence_band_top_eV": 0.93, "other_spins_edge_above_the_conduction_band_bottom_eV": 0.08, "top_and_bottom_have_opposite_spins": true}, "structure": {"origin_choice": 2, "cell": {"a": 5.545, "c": 8.737}, "sites": [["Rb", "2c", 0.25, 0.25, 0.3675], ["Eu", "2a", 0.75, 0.25, 0], ["Bi", "2c", 0.25, 0.25, 0.7919]], "relaxed_in": "r²SCAN+rVV10", "starting_structure": "a calculated one, made by putting other elements into a structure from the Materials Project or the Crystallography Open Database and relaxing it with the learned potential PET-OMat"}, "ground_state": {"method": "r²SCAN+rVV10", "program": "our DFT code", "energy_above_hull_meV_per_atom": 15, "magnetic_order": "ferromagnetic", "kind_of_order_is_decided_in_this_method": false}, "notes_on_the_results": {"notes": ["Part of Eu 5d lies far down, among the s bands, which pull its lower mark down to −9.5 eV, and can pull its centre too, which comes out at −2.45 eV, so neither is given as a value.", "The highest energy at which Rb 4p holds most of the states is −12.73 eV, and the next band begins 2.20 eV above that.", "The remaining notes are on the crystal's structure and ground state.", "The magnetic order is undecided, since the lowest states are too close to rank with confidence.", "The gap depends on the order: in r²SCAN+rVV10 and on the same k-points, another state, with opposed spins and no net moment, has a gap that is 0.06 eV wider."]}, "run_times": {"this_property": ["Our DFT code, r²SCAN+rVV10 single point with density of states (6 atoms, 144 k-points, 700-point k-mesh for the density of states, spin-polarised): 62 s on 16 vCPUs (Intel Xeon)."]}}